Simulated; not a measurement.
{"formula": "Zr4RhSi", "space_group": "I422", "property": "relaxed structure and formation energy", "method": {"name": "r²SCAN", "program": "dft", "known_error": "On alloys and other crystals with few anions or none in our tests, it missed measured formation enthalpies by 0.05 eV per atom and volumes by 1.5% on average. Its competing phases and elements may have used any of our builds. Put on one zero, their energies agreed within 0.13 meV per atom in nine of ten, but about one magnetic run in fifty ended in another state."}, "notes": ["A learned potential took the relaxation's first steps, and DFT finished it. No distortion of lower symmetry was looked for, except any that an order of spins or orbitals brings, so the crystal may be unstable against one.", "The hull is built from a list of measured and predicted phases of these elements, in the same method. Most of those were relaxed by a learned potential and then loosely by DFT, which in a few left the potential's cell as it was.", "In our tests the cohesive energies of 22 transition metals missed by 0.4 eV per atom on average, and a compound carries its elements' errors in proportion.", "The states at the Fermi level are averaged over about 0.1 eV.", "The formation energy is relative to ω-Zr (lower in r²SCAN than its usual form), fcc Rh and diamond Si.", "Our list of phases has no other structure of this formula, so none was compared."], "values": {"formation_energy_eV_per_atom": -0.681, "energy_above_hull_meV_per_atom": 28, "cohesive_energy_eV_per_atom": 6.16, "band_gap_eV": 0.0, "states_at_fermi_level_per_eV_per_atom": 0.74, "unenhanced_sommerfeld_coefficient_mJ_per_K2_per_mol_of_atoms": 1.75, "density_g_per_cm3": 7.04, "volume_Å3_per_atom": 19.48, "magnetic_order": "none", "dimensions_of_bonding": 3, "is_polar": false, "nearest_neighbours_Å": {"Rh–Si": 2.69, "Zr–Rh": 2.82}, "neighbours": {"Zr": "2 Rh at 2.82 Å, 2 Si at 2.82 Å and 11 Zr at 2.99 to 3.50 Å", "Rh": "2 Si at 2.69 Å and 8 Zr at 2.82 Å", "Si": "2 Rh at 2.69 Å and 8 Zr at 2.82 Å"}, "lowest_mixture_of_other_formulas": [{"formula": "Zr2Si", "space_group": "I4/mcm", "share_of_atoms": 0.5, "formation_energy_eV_per_atom": -0.827, "structure_is_from": "the Materials Project"}, {"formula": "Zr2Rh", "space_group": "I4/mmm", "share_of_atoms": 0.5, "formation_energy_eV_per_atom": -0.591, "structure_is_by_analogy": true}], "energy_above_that_mixture_meV_per_atom": 28}, "structure": {"cell": {"a": 6.587, "c": 5.388}, "sites": [["Zr", "8j", 0.1604, 0.6604, 0.25], ["Rh", "2a", 0, 0, 0], ["Si", "2b", 0, 0, 0.5]], "relaxed_in": "r²SCAN", "before_relaxation": {"source": "a calculated one from the Alexandria database", "space_group": "I422", "cell": {"a": 6.618, "c": 5.386}, "sites": [["Zr", "8j", 0.16, 0.66, 0.25], ["Rh", "2a", 0, 0, 0], ["Si", "2b", 0, 0, 0.5]]}}, "notes_on_the_results": {"notes": ["The Zr₂Rh in the mixture lies 7 meV per atom below a measured form, which is in space group I4/mcm (COD 1524522).", "The relaxed crystal is itself among the listed phases, one from Alexandria.", "No lower state came from starting with parallel or opposed spins."]}, "run_times": {"relaxation_and_ground_state": ["The learned potential PET-MAD, first guess at the structure, which DFT may not use (6 atoms): 13 s on 4 vCPUs (Intel Xeon).", "r²SCAN single point, 11 runs: from 6 s (6 atoms, 256 k-points, light settings) to 32 s (12 atoms, 128 k-points, spin-polarised, light settings) on 4 vCPUs (AMD EPYC), summing to 2.8 min.", "r²SCAN relaxation (6 atoms, 7×7×7 k-mesh, 5 steps): 13 s on 4 vCPUs (AMD EPYC).", "r²SCAN relaxation (6 atoms, 9×9×9 k-mesh, 5 steps): 9 s on 16 vCPUs (AMD EPYC).", "r²SCAN single point with band energies (6 atoms, 360 k-points, bands at 163 k-points): 22 s on 4 vCPUs (AMD EPYC).", "Together these used 17 vCPU-minutes."]}}